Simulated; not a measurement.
{"formula": "CsH3P2O7·H2O", "space_group": "P-1", "property": "large polarons", "method": {"name": "r²SCAN, by Fröhlich's model and Feynman's solution of it, from the band masses, the Born charges and the vibrations at Γ", "program": "dft", "known_error": "In our tests on six simple semiconductors and halides, the electrons' coupling lay within 20% of the value that follows from measurements in five (listed by Devreese, arXiv:cond-mat/0004497) and was half of it in CuCl (whose measured phonon we took from memory), and holes, edges of d or f bands and compounds of Pb, Bi or Po weren't tested."}, "notes": ["Masses are in electron masses, at the polar phonons' energy from each band edge, and α is the Fröhlich coupling. The model leaves out short-range forces, which can trap a carrier whatever its α.", "Here k is in the reciprocal vectors of the cell that is given.", "The remaining notes are on the crystal's structure and ground state.", "The gap in r²SCAN is typically 20 to 30% too narrow, by our tests."], "caution": "Some of these results are doubtful; see the notes after them.", "values": {"electron_frohlich_coupling": 3.73, "electron_polaron_binding_meV": 204, "electron_polaron_mass_m_e": 1.2, "hole_frohlich_coupling": 21.3, "hole_polaron_binding_meV": null, "hole_polaron_mass_m_e": null, "mean_longitudinal_polar_phonon_meV": 52}, "structure": {"cell": {"a": 6.827, "b": 7.823, "c": 8.179, "alpha": 74.84, "beta": 69.09, "gamma": 88.64}, "sites": [["Cs", "2i", 0.1366, 0.3173, 0.1563], ["H", "2i", 0.1793, 0.7867, 0.1537], ["H", "2i", 0.2547, 0.0418, 0.5257], ["H", "2i", 0.2692, 0.5681, 0.4688], ["H", "2i", 0.3914, 0.7678, 0.8199], ["H", "2i", 0.4484, 0.6305, 0.7143], ["P", "2i", 0.2123, 0.2485, 0.6685], ["P", "2i", 0.3832, 0.8437, 0.2922], ["O", "2i", 0.024, 0.2974, 0.8067], ["O", "2i", 0.1657, 0.0627, 0.6469], ["O", "2i", 0.2404, 0.7002, 0.4613], ["O", "2i", 0.3086, 0.3813, 0.4857], ["O", "2i", 0.3274, 0.8459, 0.1247], ["O", "2i", 0.3531, 0.6464, 0.8294], ["O", "2i", 0.379, 0.0184, 0.3338], ["O", "2i", 0.3847, 0.2204, 0.7665]], "relaxed_in": "r²SCAN", "starting_structure": "a calculated one from the Materials Project"}, "ground_state": {"method": "r²SCAN", "program": "dft", "energy_above_hull_meV_per_atom": 20, "magnetic_order": "none"}, "notes_on_the_results": {"notes": ["ε∞ is 2.28 and ε₀ is 6.08, and 1/ε∞ − 1/ε₀, as a mean over directions, is 0.271. The longitudinal polar modes that screen most lie between 9 and 302 meV. One mean stands for them only roughly.", "Electrons, at Γ: the conductivity mass is 0.50, and α uses ⟨√m⟩² = 0.50. Summed over the polar modes, α is 3.73, and with a mean phonon of 52 meV the length √(ħ/2mω) is 12.1 Å. The polaron is bound by 204 meV, and its mass is 1.2.", "Holes, at a point near k = (0.1, 0.52, 0.45): the conductivity mass is 14, and α uses ⟨√m⟩² = 16. Summed over the polar modes, α is 21.25, and with a mean phonon of 52 meV the length √(ħ/2mω) is 2.1 Å. The polaron is bound by 2620 meV, and its mass is 73000. By direction and band, the masses run from about 7.9 to 30 or more, so one mass stands for them only roughly. The polaron's binding and mass count as no value, since so strongly coupled a carrier may well trap itself and hop, which a large polaron's model doesn't describe.", "The remaining notes are on the crystal's structure and ground state.", "The crystal lies 20 meV per atom above another structure of this formula, one from the Materials Project in space group P2_1/c."]}, "run_times": {"this_property": ["r²SCAN DFPT Γ-point phonons, permittivity and Born charges with their ground state (32 atoms, 36 k-points, further k-points of its own for the field's response): 2.1 min on 16 vCPUs (Intel Xeon).", "r²SCAN single point with band energies, 3 runs (32 atoms, 36 k-points): from 8 s (bands at 1 k-point) to 46 s (bands at 393 k-points) on 16 vCPUs (Intel Xeon), summing to 76 s.", "Together these used 54 vCPU-minutes."]}}